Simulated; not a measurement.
{"formula": "CaCuSn2", "space_group": "Immm", "property": "optical response and colour of a metal", "method": {"name": "r²SCAN", "program": "dft", "known_error": "In our tests on 21 metals, its reflectance near 633 nm missed the measured one by 4 percentage points in the median, but by 19 to 28 in copper, TiN and AuAl₂, and in an earlier test by 38 in VN."}, "notes": ["The spectrum is that of independent particles, without local fields or spin–orbit coupling. The free electrons' damping isn't calculated, but taken as 0.1 eV. The transitions between bands are smeared by 0.1 eV, and their lifetimes, which would smooth peaks and dips, are left out.", "A reflectance is a flat surface's at normal incidence, and the colour is that of its mirror reflection in daylight. They and ε are means over polarisations. The film is free-standing and has that mean ε, and the sunlight is AM1.5G. The sphere is far smaller than the wavelength, and a value for a range is a mean over photon energy.", "r²SCAN puts the filled d bands of Cu too high, so any transitions from them begin too low, in a true metal by some tenths of an eV.", "The lowest plasmon is taken as the first energy at which ε₁ rises through zero with an ε₂ under 2, or under 5 if that zero is sharp. The strongest peak of energy loss can lie far higher. Over 8 eV ε₁ often grazes zero, so the plasmon can be many eV wide, and another zero could have counted. Its energy hasn't been tested against measurement."], "caution": "The crystal's structure or ground state is in some doubt; see the notes after the results.", "values": {"unscreened_plasma_energy_of_free_electrons_eV": 3.81, "least_unscreened_plasma_energy_over_polarisations_eV": 3.1, "polarisation_of_plasmon_and_onset": "along a", "lowest_plasmon_eV": 12.91, "interband_onset_eV": null, "reflectance_percent": {"450 nm": 55, "550 nm": 55, "633 nm": 56, "650 nm": 57}, "permittivity_at_633_nm": {"ε1": -2.9, "ε2": 19}, "interband_ε2": {"0.5 eV": 57, "0.75 eV": 47, "1 eV": 38, "1.25 eV": 31, "1.5 eV": 27, "2 eV": 19, "3 eV": 14, "5 eV": 5.7}, "plasmonic_quality_−ε1/ε2_at_633_nm": 0.15, "colour_CIELAB": {"L*": 79, "a*": 2, "b*": 1, "C*": 2}, "sunlight_absorbed_by_an_opaque_piece_percent": 39, "daylight_through_a_10_nm_film_percent": 25, "width_of_hyperbolic_range_eV": 0.0, "absorption_of_a_small_sphere_in_water_um2_per_um3": {"400 to 700 nm": 16, "700 to 1350 nm": 4.9}, "mean_interband_ε2_from_800_to_2500_nm": 39}, "structure": {"cell": {"a": 4.519, "b": 9.324, "c": 17.935}, "sites": [["Ca", "4g", 0, 0.2337, 0], ["Ca", "4i", 0, 0, 0.1998], ["Cu", "8l", 0, 0.2568, 0.3554], ["Sn", "4i", 0, 0, 0.4179], ["Sn", "4j", 0.5, 0, 0.0771], ["Sn", "8l", 0, 0.3401, 0.1956]], "relaxed_in": "r²SCAN", "starting_structure": "a calculated one from the Alexandria database"}, "ground_state": {"method": "r²SCAN", "program": "dft", "energy_above_hull_meV_per_atom": 38, "magnetic_order": "none"}, "notes_on_the_results": {"notes": ["The free electrons' plasma energy is 3.81 eV (4.3 along a, 3.1 along b and 3.9 along c). The plasmon is given for light polarised along a, where the crystal conducts best. That polarisation's ε₁ first rises through zero at 1.87 eV, but with an ε₂ of 16 that is too damped to count as a plasmon. The lowest zero that is sharp, or has little loss, is the plasmon at 12.91 eV.", "For light polarised along a, the ε₂ of the transitions between bands is already over 1 at 0.3 eV, the lowest energy that is looked at, so no onset is given. A clear window, in which it stays under 1 just above the plasmon, is looked for only where the plasmon lies under 5 eV.", "At 633 nm, by axis, ε is 2.2 + 17i along a, −1.2 + 23i along b and −9.6 + 17i along c. Depending on the polarisation, it reflects 49% along a, 57% along b and 64% along c, a contrast of 16 points by the unrounded values.", "The absorption of a small sphere of it in water has no strong, clear peak between 0.5 and 5 eV, but rises to 93 μm² per μm³ by 5 eV. The sphere's plasmon needs ε₁ near −3.5 and a small ε₂.", "From 0.71 eV to 1.67 eV, ε₁ is negative for one polarisation and positive for another, and that is the widest of several such stretches. But to count as hyperbolic it has to be larger in size than ε₂ in both, and no such range is 0.05 eV wide. Within that stretch it comes nearest at 1.40 eV, where ε is −4.2 + 24i along a, 4.1 + 29i along b and −13 + 34i along c.", "The remaining notes are on the crystal's structure and ground state.", "Another structure of this formula, one built by analogy with a form of SrCuSn₂, in space group Cmcm, lies 19 meV per atom below the crystal."]}, "run_times": {"this_property": ["r²SCAN single point with independent-particle optics (16 atoms, 160 k-points, 80-point k-mesh for the optics, 242 bands, k·p interpolation between the k-points): 4.9 min on 4 vCPUs (Intel Xeon)."]}}